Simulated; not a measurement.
{"material": "amorphous La₀.₆Be₀.₄O₁.₃ on GaN", "family": "amorphous insulators on GaN and silicon carbide", "design": {"channel": "GaN", "host": "La", "guest": "Be", "share": 0.4, "nitrogen": 0}, "what": "one periodic stack of amorphous La₀.₆Be₀.₄O₁.₃ and GaN(0001), with two interfaces", "formula": "Be20Ga120La30H18N120O74", "method": "Quenched from the melt with the learned potential PET-MAD, and partly relaxed in r²SCAN with the channel's inner planes held. The barriers use this stack's line-up, HSE06 edges for the channel, and dielectric-dependent PBE0 edges for the vibrating glass. The channel is two mirrored halves, whose backs are capped with hydrogen and face each other across a gap.", "check_against_measurements": {"summary": "Barriers for holes were compared with 18 photoemission values from three groups, mostly of simple oxides on GaN. A change of insulator within one group's values was 0.63 eV off, against 1.03 eV for predicting no change, but among the metal oxides alone it was hardly better than predicting no change. Barriers for electrons failed the same check (1.6 eV off, no better than no change), and oxynitrides, the interface's own dipole and the other properties are unchecked.", "properties": {"barrier for holes": {"bar": "missed, with an error in a change of 0.63 eV, where 0.5 was allowed and predicting no change gives 1.03", "least_change_taken_as_resolved": "0.65 eV"}}, "failed": {"barrier for electrons": "an error in a change of 1.63 eV, against a bar of 0.50 and 1.60 for predicting no change"}}, "known_limit": "Against 12 measured cases on GaN and SiC, ten of this method's conduction edges were within about 0.8 eV, as often high as low. MgO's was about 3 eV too low, and that of an oxide of Al and Ti 1.5 eV too high. So a change in the barrier for electrons between insulators was no better than predicting none.", "caveats": ["By our own rule, a cell is partly crystallised if its cations' strongest Bragg peak is over half a perfect crystal's. Glassy ones have 0.15 to 0.4 of it, and some lie between.", "The hybrid's gaps of these glasses can miss those of real films by about 2 eV either way. Silica's is 9.9 eV against a measured 8.9 (Afanas'ev and Stesmans, 2000), and MgO's barriers on GaN are 2.3 eV for holes and 0.1 for electrons, against a measured 1.2 and 2.8 (Supardan and colleagues, 2019)."], "against_photoemission": "This very pair wasn't compared. In the check's La₂O₃ on GaN, the barrier for holes is 0.97 eV below one group's measured value. This design may miss by another amount.", "quench_ps": 14.1, "partly_crystallised": false, "strongest_bragg_peak_of_the_cations": 0.169, "barriers_ev": {"electrons": 1.782, "holes": 0.811}, "r2scan_gap_at_one_k_point_ev": 2.278, "largest_force_left_ev_angstrom": 0.308, "structure_from_learned_potential": {"lattice_angstrom": [[9.567, 5.524, 0.0], [-9.567, 5.524, 0.0], [0.0, 0.0, 47.061]], "sites_fractional": [["Ga", 0.997, 0.4979, 0.5973], ["Ga", 0.1656, 0.8367, 0.5975], ["Ga", 0.9936, 0.9968, 0.5954], ["Ga", 0.1621, 0.3312, 0.5947], ["Ga", 0.3333, 0.66, 0.5995], ["Ga", 0.3312, 0.1647, 0.5929], ["Ga", 0.4967, 0.4979, 0.5937], ["Ga", 0.6643, 0.8334, 0.5946], ["Ga", 0.4954, 0.9981, 0.5968], ["Ga", 0.6655, 0.3319, 0.5956], ["Ga", 0.8359, 0.6725, 0.5952], ["Ga", 0.8296, 0.161, 0.5986], ["N", 0.1677, 0.6674, 0.5855], ["N", 0.3309, 0.9978, 0.5817], ["N", 0.1623, 0.1632, 0.5825], ["N", 0.3302, 0.4979, 0.5816], ["N", 0.4937, 0.8297, 0.5836], ["N", 0.4995, 0.3321, 0.5812], ["N", 0.6649, 0.665, 0.5824], ["N", 0.8311, 0.9996, 0.5815], ["N", 0.6652, 0.1647, 0.5837], ["N", 0.8317, 0.501, 0.5831], ["N", 0.0019, 0.8356, 0.5816], ["N", 0.9936, 0.3297, 0.5832], ["Ga", 0.1675, 0.6671, 0.5423], ["Ga", 0.333, 0.9989, 0.5406], ["Ga", 0.1656, 0.166, 0.5406], ["Ga", 0.3328, 0.5005, 0.5406], ["Ga", 0.4983, 0.8324, 0.5416], ["Ga", 0.5006, 0.3334, 0.5401], ["Ga", 0.6669, 0.6667, 0.5406], ["Ga", 0.8334, 0.0007, 0.5406], ["Ga", 0.6669, 0.166, 0.5416], ["Ga", 0.8334, 0.5002, 0.5412], ["Ga", 0.001, 0.834, 0.5406], ["Ga", 0.9983, 0.3324, 0.5414], ["N", 0.0, 0.5, 0.5274], ["N", 0.1667, 0.8333, 0.5274], ["N", 0.0, 0.0, 0.5274], ["N", 0.1667, 0.3333, 0.5274], ["N", 0.3333, 0.6667, 0.5274], ["N", 0.3333, 0.1667, 0.5274], ["N", 0.5, 0.5, 0.5274], ["N", 0.6667, 0.8333, 0.5274], ["N", 0.5, 0.0, 0.5274], ["N", 0.6667, 0.3333, 0.5274], ["N", 0.8333, 0.6667, 0.5274], ["N", 0.8333, 0.1667, 0.5274], ["Ga", 0.0, 0.5, 0.4858], ["Ga", 0.1667, 0.8333, 0.4858], ["Ga", 0.0, 0.0, 0.4858], ["Ga", 0.1667, 0.3333, 0.4858], ["Ga", 0.3333, 0.6667, 0.4858], ["Ga", 0.3333, 0.1667, 0.4858], ["Ga", 0.5, 0.5, 0.4858], ["Ga", 0.6667, 0.8333, 0.4858], ["Ga", 0.5, 0.0, 0.4858], ["Ga", 0.6667, 0.3333, 0.4858], ["Ga", 0.8333, 0.6667, 0.4858], ["Ga", 0.8333, 0.1667, 0.4858], ["N", 0.1667, 0.6667, 0.4722], ["N", 0.3333, 1.0, 0.4722], ["N", 0.1667, 0.1667, 0.4722], ["N", 0.3333, 0.5, 0.4722], ["N", 0.5, 0.8333, 0.4722], ["N", 0.5, 0.3333, 0.4722], ["N", 0.6667, 0.6667, 0.4722], ["N", 0.8333, 1.0, 0.4722], ["N", 0.6667, 0.1667, 0.4722], ["N", 0.8333, 0.5, 0.4722], ["N", 0.0, 0.8333, 0.4722], ["N", 1.0, 0.3333, 0.4722], ["Ga", 0.1667, 0.6667, 0.4306], ["Ga", 0.3333, 1.0, 0.4306], ["Ga", 0.1667, 0.1667, 0.4306], ["Ga", 0.3333, 0.5, 0.4306], ["Ga", 0.5, 0.8333, 0.4306], ["Ga", 0.5, 0.3333, 0.4306], ["Ga", 0.6667, 0.6667, 0.4306], ["Ga", 0.8333, 1.0, 0.4306], ["Ga", 0.6667, 0.1667, 0.4306], ["Ga", 0.8333, 0.5, 0.4306], ["Ga", 0.0, 0.8333, 0.4306], ["Ga", 1.0, 0.3333, 0.4306], ["N", 0.0, 0.5, 0.417], ["N", 0.1667, 0.8333, 0.417], ["N", 0.0, 0.0, 0.417], ["N", 0.1667, 0.3333, 0.417], ["N", 0.3333, 0.6667, 0.417], ["N", 0.3333, 0.1667, 0.417], ["N", 0.5, 0.5, 0.417], ["N", 0.6667, 0.8333, 0.417], ["N", 0.5, 0.0, 0.417], ["N", 0.6667, 0.3333, 0.417], ["N", 0.8333, 0.6667, 0.417], ["N", 0.8333, 0.1667, 0.417], ["Ga", 0.0, 0.5, 0.3754], ["Ga", 0.1667, 0.8333, 0.3754], ["Ga", 0.0, 0.0, 0.3754], ["Ga", 0.1667, 0.3333, 0.3754], ["Ga", 0.3333, 0.6667, 0.3754], ["Ga", 0.3333, 0.1667, 0.3754], ["Ga", 0.5, 0.5, 0.3754], ["Ga", 0.6667, 0.8333, 0.3754], ["Ga", 0.5, 0.0, 0.3754], ["Ga", 0.6667, 0.3333, 0.3754], ["Ga", 0.8333, 0.6667, 0.3754], ["Ga", 0.8333, 0.1667, 0.3754], ["N", 0.1667, 0.6667, 0.3618], ["N", 0.3333, 1.0, 0.3618], ["N", 0.1667, 0.1667, 0.3618], ["N", 0.3333, 0.5, 0.3618], ["N", 0.5, 0.8333, 0.3618], ["N", 0.5, 0.3333, 0.3618], ["N", 0.6667, 0.6667, 0.3618], ["N", 0.8333, 1.0, 0.3618], ["N", 0.6667, 0.1667, 0.3618], ["N", 0.8333, 0.5, 0.3618], ["N", 0.0, 0.8333, 0.3618], ["N", 1.0, 0.3333, 0.3618], ["H", 0.3333, 1.0, 0.3402], ["H", 0.1667, 0.1667, 0.3402], ["H", 0.3333, 0.5, 0.3402], ["H", 0.5, 0.8333, 0.3402], ["H", 0.6667, 0.6667, 0.3402], ["H", 0.6667, 0.1667, 0.3402], ["H", 0.8333, 0.5, 0.3402], ["H", 0.0, 0.8333, 0.3402], ["H", 1.0, 0.3333, 0.3402], ["Ga", 0.9962, 0.494, 0.003], ["Ga", 0.1654, 0.832, 0.9987], ["Ga", 0.9976, 0.9992, 0.0014], ["Ga", 0.1753, 0.3444, 0.9995], ["Ga", 0.3371, 0.6694, 0.0004], ["Ga", 0.3321, 0.1601, 0.001], ["Ga", 0.5052, 0.4912, 0.9995], ["Ga", 0.6636, 0.8258, 0.9995], ["Ga", 0.5027, 0.9985, 0.0013], ["Ga", 0.6685, 0.3272, 0.0014], ["Ga", 0.8324, 0.6566, 0.9998], ["Ga", 0.8336, 0.1658, 0.0016], ["N", 0.1665, 0.6653, 0.0129], ["N", 0.3324, 0.9937, 0.0139], ["N", 0.1671, 0.169, 0.0125], ["N", 0.3435, 0.505, 0.0135], ["N", 0.503, 0.8323, 0.0142], ["N", 0.4996, 0.3247, 0.0141], ["N", 0.6679, 0.6622, 0.0128], ["N", 0.8297, 0.9955, 0.0142], ["N", 0.6675, 0.1628, 0.0151], ["N", 0.8303, 0.4942, 0.0157], ["N", 0.9981, 0.8306, 0.0128], ["N", 0.0025, 0.3294, 0.0142], ["Ga", 0.1672, 0.6674, 0.055], ["Ga", 0.3331, 0.9989, 0.0553], ["Ga", 0.1668, 0.1675, 0.0549], ["Ga", 0.3351, 0.5009, 0.0551], ["Ga", 0.5009, 0.8333, 0.0554], ["Ga", 0.5002, 0.3325, 0.0554], ["Ga", 0.6669, 0.6662, 0.0547], ["Ga", 0.8323, 0.9991, 0.0555], ["Ga", 0.6668, 0.1663, 0.056], ["Ga", 0.8325, 0.4995, 0.0562], ["Ga", 0.9997, 0.8325, 0.0548], ["Ga", 0.0005, 0.3323, 0.0556], ["N", 0.0, 0.5, 0.0688], ["N", 0.1667, 0.8333, 0.0688], ["N", 0.0, 0.0, 0.0688], ["N", 0.1667, 0.3333, 0.0688], ["N", 0.3333, 0.6667, 0.0688], ["N", 0.3333, 0.1667, 0.0688], ["N", 0.5, 0.5, 0.0688], ["N", 0.6667, 0.8333, 0.0688], ["N", 0.5, 0.0, 0.0688], ["N", 0.6667, 0.3333, 0.0688], ["N", 0.8333, 0.6667, 0.0688], ["N", 0.8333, 0.1667, 0.0688], ["Ga", 0.0, 0.5, 0.1104], ["Ga", 0.1667, 0.8333, 0.1104], ["Ga", 0.0, 0.0, 0.1104], ["Ga", 0.1667, 0.3333, 0.1104], ["Ga", 0.3333, 0.6667, 0.1104], ["Ga", 0.3333, 0.1667, 0.1104], ["Ga", 0.5, 0.5, 0.1104], ["Ga", 0.6667, 0.8333, 0.1104], ["Ga", 0.5, 0.0, 0.1104], ["Ga", 0.6667, 0.3333, 0.1104], ["Ga", 0.8333, 0.6667, 0.1104], ["Ga", 0.8333, 0.1667, 0.1104], ["N", 0.1667, 0.6667, 0.124], ["N", 0.3333, 1.0, 0.124], ["N", 0.1667, 0.1667, 0.124], ["N", 0.3333, 0.5, 0.124], ["N", 0.5, 0.8333, 0.124], ["N", 0.5, 0.3333, 0.124], ["N", 0.6667, 0.6667, 0.124], ["N", 0.8333, 1.0, 0.124], ["N", 0.6667, 0.1667, 0.124], ["N", 0.8333, 0.5, 0.124], ["N", 0.0, 0.8333, 0.124], ["N", 1.0, 0.3333, 0.124], ["Ga", 0.1667, 0.6667, 0.1656], ["Ga", 0.3333, 1.0, 0.1656], ["Ga", 0.1667, 0.1667, 0.1656], ["Ga", 0.3333, 0.5, 0.1656], ["Ga", 0.5, 0.8333, 0.1656], ["Ga", 0.5, 0.3333, 0.1656], ["Ga", 0.6667, 0.6667, 0.1656], ["Ga", 0.8333, 1.0, 0.1656], ["Ga", 0.6667, 0.1667, 0.1656], ["Ga", 0.8333, 0.5, 0.1656], ["Ga", 0.0, 0.8333, 0.1656], ["Ga", 1.0, 0.3333, 0.1656], ["N", 0.0, 0.5, 0.1792], ["N", 0.1667, 0.8333, 0.1792], ["N", 0.0, 0.0, 0.1792], ["N", 0.1667, 0.3333, 0.1792], ["N", 0.3333, 0.6667, 0.1792], ["N", 0.3333, 0.1667, 0.1792], ["N", 0.5, 0.5, 0.1792], ["N", 0.6667, 0.8333, 0.1792], ["N", 0.5, 0.0, 0.1792], ["N", 0.6667, 0.3333, 0.1792], ["N", 0.8333, 0.6667, 0.1792], ["N", 0.8333, 0.1667, 0.1792], ["Ga", 0.0, 0.5, 0.2208], ["Ga", 0.1667, 0.8333, 0.2208], ["Ga", 0.0, 0.0, 0.2208], ["Ga", 0.1667, 0.3333, 0.2208], ["Ga", 0.3333, 0.6667, 0.2208], ["Ga", 0.3333, 0.1667, 0.2208], ["Ga", 0.5, 0.5, 0.2208], ["Ga", 0.6667, 0.8333, 0.2208], ["Ga", 0.5, 0.0, 0.2208], ["Ga", 0.6667, 0.3333, 0.2208], ["Ga", 0.8333, 0.6667, 0.2208], ["Ga", 0.8333, 0.1667, 0.2208], ["N", 0.1667, 0.6667, 0.2344], ["N", 0.3333, 1.0, 0.2344], ["N", 0.1667, 0.1667, 0.2344], ["N", 0.3333, 0.5, 0.2344], ["N", 0.5, 0.8333, 0.2344], ["N", 0.5, 0.3333, 0.2344], ["N", 0.6667, 0.6667, 0.2344], ["N", 0.8333, 1.0, 0.2344], ["N", 0.6667, 0.1667, 0.2344], ["N", 0.8333, 0.5, 0.2344], ["N", 0.0, 0.8333, 0.2344], ["N", 1.0, 0.3333, 0.2344], ["H", 0.3333, 1.0, 0.256], ["H", 0.1667, 0.1667, 0.256], ["H", 0.3333, 0.5, 0.256], ["H", 0.5, 0.8333, 0.256], ["H", 0.6667, 0.6667, 0.256], ["H", 0.6667, 0.1667, 0.256], ["H", 0.8333, 0.5, 0.256], ["H", 0.0, 0.8333, 0.256], ["H", 1.0, 0.3333, 0.256], ["O", 0.676, 0.8426, 0.6331], ["La", 0.0746, 0.7114, 0.7296], ["O", 0.4819, 0.8396, 0.6936], ["Be", 0.343, 0.0284, 0.6451], ["O", 0.4159, 0.4348, 0.8367], ["O", 0.7109, 0.7143, 0.9029], ["La", 0.1202, 0.4813, 0.6706], ["Be", 0.8124, 0.991, 0.9603], ["O", 0.8034, 0.0004, 0.8057], ["La", 0.1702, 0.1562, 0.6637], ["La", 0.6205, 0.0845, 0.8143], ["O", 0.8328, 0.6156, 0.9616], ["Be", 0.0162, 0.937, 0.8322], ["Be", 0.2495, 0.1573, 0.8968], ["O", 0.8097, 0.1306, 0.9618], ["La", 0.5067, 0.8298, 0.7458], ["O", 0.2107, 0.6627, 0.8549], ["Be", 0.8278, 0.4661, 0.9518], ["La", 0.4418, 0.7018, 0.8208], ["La", 0.3578, 0.1869, 0.8382], ["O", 0.3095, 0.4255, 0.6782], ["O", 0.7515, 0.0101, 0.7408], ["O", 0.6792, 0.7415, 0.8301], ["Be", 0.4289, 0.8621, 0.9468], ["O", 0.4476, 0.6171, 0.8821], ["Be", 0.1323, 0.5175, 0.7793], ["O", 0.0365, 0.713, 0.9012], ["O", 0.1541, 0.0226, 0.9188], ["O", 0.3665, 0.9796, 0.8367], ["La", 0.5014, 0.256, 0.9305], ["O", 0.8997, 0.5, 0.7103], ["La", 0.271, 0.8753, 0.8801], ["O", 0.3182, 0.1335, 0.962], ["Be", 0.3216, 0.7458, 0.6978], ["O", 0.9119, 0.9542, 0.8526], ["O", 0.1928, 0.246, 0.7741], ["O", 0.5168, 0.653, 0.7768], ["O", 0.8127, 0.1196, 0.6371], ["O", 0.4037, 0.8402, 0.9144], ["O", 0.0094, 0.2873, 0.7021], ["O", 0.4464, 0.3646, 0.7377], ["O", 0.97, 0.983, 0.6357], ["O", 0.2128, 0.5093, 0.8063], ["O", 0.5204, 0.0071, 0.9617], ["O", 0.6581, 0.141, 0.9159], ["La", 0.0085, 0.221, 0.8012], ["La", 0.8221, 0.7704, 0.7864], ["Be", 0.982, 0.0715, 0.8746], ["O", 0.3115, 0.0253, 0.6783], ["La", 0.1287, 0.6033, 0.9338], ["O", 0.9612, 0.0034, 0.9621], ["La", 0.2266, 0.4378, 0.8641], ["O", 0.1699, 0.8931, 0.6358], ["Be", 0.1755, 0.868, 0.6719], ["O", 0.6381, 0.3404, 0.6353], ["O", 0.1751, 0.3345, 0.6336], ["O", 0.3734, 0.1351, 0.8862], ["O", 0.085, 0.4073, 0.9054], ["O", 0.463, 0.8801, 0.792], ["O", 0.5197, 0.4623, 0.9611], ["O", 0.843, 0.466, 0.9178], ["Be", 0.6913, 0.3646, 0.7969], ["La", 0.8477, 0.2868, 0.8883], ["O", 0.3465, 0.1318, 0.7828], ["O", 0.6434, 0.9446, 0.8515], ["La", 0.2377, 0.8898, 0.7916], ["O", 0.4659, 0.0017, 0.6355], ["O", 0.332, 0.3231, 0.9134], ["O", 0.871, 0.7083, 0.6338], ["O", 0.1668, 0.141, 0.712], ["Be", 0.7649, 0.9173, 0.8353], ["La", 0.6294, 0.0593, 0.6711], ["La", 0.5622, 0.6893, 0.6684], ["O", 0.6184, 0.2144, 0.7122], ["La", 0.8177, 0.5243, 0.6619], ["O", 0.2031, 0.4014, 0.9616], ["O", 0.9982, 0.7921, 0.8227], ["O", 0.1439, 0.1767, 0.8759], ["La", 0.4405, 0.4113, 0.7851], ["O", 0.5913, 0.2916, 0.8227], ["O", 0.3153, 0.8914, 0.7429], ["Be", 0.3275, 0.4537, 0.6441], ["O", 0.9684, 0.4762, 0.9647], ["O", 0.3596, 0.1795, 0.6332], ["La", 0.2225, 0.3715, 0.7278], ["O", 0.6905, 0.3083, 0.9624], ["O", 0.8893, 0.0838, 0.8986], ["La", 0.9108, 0.8, 0.9304], ["O", 0.6851, 0.8424, 0.9591], ["Be", 0.9041, 0.5732, 0.8933], ["La", 0.4342, 0.5573, 0.9328], ["La", 0.3696, 0.1166, 0.7257], ["O", 0.1563, 0.8476, 0.9591], ["O", 0.1912, 0.741, 0.6842], ["O", 0.1266, 0.0706, 0.8165], ["La", 0.6859, 0.487, 0.7292], ["O", 0.343, 0.6112, 0.6378], ["O", 0.0961, 0.6381, 0.779], ["O", 0.8429, 0.7268, 0.7398], ["Be", 0.9889, 0.851, 0.6471], ["O", 0.3545, 0.7108, 0.9613], ["O", 0.98, 0.4882, 0.6362], ["La", 0.0903, 0.2154, 0.9316], ["O", 0.0497, 0.382, 0.7619], ["O", 0.6688, 0.5769, 0.6879], ["O", 0.0262, 0.8569, 0.6807], ["La", 0.6419, 0.5763, 0.8613], ["O", 0.6972, 0.4996, 0.7842], ["O", 0.9787, 0.3339, 0.8445], ["O", 0.2757, 0.6216, 0.7192], ["O", 0.4732, 0.4598, 0.6335], ["O", 0.8372, 0.5149, 0.8647], ["O", 0.7644, 0.2841, 0.7855], ["Be", 0.1796, 0.0981, 0.7811], ["La", 0.0096, 0.5658, 0.829], ["Be", 0.2103, 0.9973, 0.9471], ["O", 0.7832, 0.9482, 0.6798], ["Be", 0.8176, 0.9758, 0.6462], ["O", 0.0766, 0.948, 0.7653], ["La", 0.6376, 0.8899, 0.8976], ["Be", 0.4934, 0.3287, 0.636], ["La", 0.8359, 0.2602, 0.7346], ["La", 0.921, 0.9569, 0.7173], ["Be", 0.6749, 0.1374, 0.9492]]}, "structure_after_r2scan": {"lattice_angstrom": [[9.567, 5.524, 0.0], [-9.567, 5.524, 0.0], [0.0, 0.0, 47.061]], "sites_fractional": [["Ga", 0.9963, 0.4991, 0.5974], ["Ga", 0.1664, 0.8385, 0.5975], ["Ga", 0.9934, 0.9968, 0.5952], ["Ga", 0.1635, 0.3333, 0.5946], ["Ga", 0.3346, 0.6621, 0.5989], ["Ga", 0.3326, 0.1661, 0.5928], ["Ga", 0.4976, 0.4997, 0.5936], ["Ga", 0.6647, 0.8345, 0.5952], ["Ga", 0.4952, 0.9991, 0.5966], ["Ga", 0.6675, 0.334, 0.5961], ["Ga", 0.8359, 0.6721, 0.5957], ["Ga", 0.8307, 0.1615, 0.5988], ["N", 0.1678, 0.6686, 0.5853], ["N", 0.3312, 0.9993, 0.5814], ["N", 0.1629, 0.1642, 0.5826], ["N", 0.3314, 0.499, 0.5812], ["N", 0.4951, 0.8317, 0.5833], ["N", 0.501, 0.3337, 0.5812], ["N", 0.6659, 0.6666, 0.5825], ["N", 0.8313, 0.9999, 0.5814], ["N", 0.6662, 0.1662, 0.5838], ["N", 0.832, 0.502, 0.5828], ["N", 0.0016, 0.8356, 0.5816], ["N", 0.9946, 0.3312, 0.5833], ["Ga", 0.1674, 0.6673, 0.5425], ["Ga", 0.333, 0.999, 0.5406], ["Ga", 0.1656, 0.1661, 0.5408], ["Ga", 0.333, 0.5006, 0.5405], ["Ga", 0.4986, 0.8327, 0.5416], ["Ga", 0.5009, 0.3337, 0.5403], ["Ga", 0.6672, 0.6671, 0.5409], ["Ga", 0.8332, 0.0006, 0.5408], ["Ga", 0.6671, 0.1664, 0.5419], ["Ga", 0.8333, 0.5004, 0.5413], ["Ga", 0.0008, 0.8339, 0.5408], ["Ga", 0.9982, 0.3326, 0.5416], ["N", 0.0, 0.5, 0.5274], ["N", 0.1667, 0.8333, 0.5274], ["N", 0.0, 0.0, 0.5274], ["N", 0.1667, 0.3333, 0.5274], ["N", 0.3333, 0.6667, 0.5274], ["N", 0.3333, 0.1667, 0.5274], ["N", 0.5, 0.5, 0.5274], ["N", 0.6667, 0.8333, 0.5274], ["N", 0.5, 0.0, 0.5274], ["N", 0.6667, 0.3333, 0.5274], ["N", 0.8333, 0.6667, 0.5274], ["N", 0.8333, 0.1667, 0.5274], ["Ga", 0.0, 0.5, 0.4858], ["Ga", 0.1667, 0.8333, 0.4858], ["Ga", 0.0, 0.0, 0.4858], ["Ga", 0.1667, 0.3333, 0.4858], ["Ga", 0.3333, 0.6667, 0.4858], ["Ga", 0.3333, 0.1667, 0.4858], ["Ga", 0.5, 0.5, 0.4858], ["Ga", 0.6667, 0.8333, 0.4858], ["Ga", 0.5, 0.0, 0.4858], ["Ga", 0.6667, 0.3333, 0.4858], ["Ga", 0.8333, 0.6667, 0.4858], ["Ga", 0.8333, 0.1667, 0.4858], ["N", 0.1667, 0.6667, 0.4722], ["N", 0.3333, 1.0, 0.4722], ["N", 0.1667, 0.1667, 0.4722], ["N", 0.3333, 0.5, 0.4722], ["N", 0.5, 0.8333, 0.4722], ["N", 0.5, 0.3333, 0.4722], ["N", 0.6667, 0.6667, 0.4722], ["N", 0.8333, 1.0, 0.4722], ["N", 0.6667, 0.1667, 0.4722], ["N", 0.8333, 0.5, 0.4722], ["N", 0.0, 0.8333, 0.4722], ["N", 1.0, 0.3333, 0.4722], ["Ga", 0.1667, 0.6667, 0.4306], ["Ga", 0.3333, 1.0, 0.4306], ["Ga", 0.1667, 0.1667, 0.4306], ["Ga", 0.3333, 0.5, 0.4306], ["Ga", 0.5, 0.8333, 0.4306], ["Ga", 0.5, 0.3333, 0.4306], ["Ga", 0.6667, 0.6667, 0.4306], ["Ga", 0.8333, 1.0, 0.4306], ["Ga", 0.6667, 0.1667, 0.4306], ["Ga", 0.8333, 0.5, 0.4306], ["Ga", 0.0, 0.8333, 0.4306], ["Ga", 1.0, 0.3333, 0.4306], ["N", 0.0, 0.5, 0.417], ["N", 0.1667, 0.8333, 0.417], ["N", 0.0, 0.0, 0.417], ["N", 0.1667, 0.3333, 0.417], ["N", 0.3333, 0.6667, 0.417], ["N", 0.3333, 0.1667, 0.417], ["N", 0.5, 0.5, 0.417], ["N", 0.6667, 0.8333, 0.417], ["N", 0.5, 0.0, 0.417], ["N", 0.6667, 0.3333, 0.417], ["N", 0.8333, 0.6667, 0.417], ["N", 0.8333, 0.1667, 0.417], ["Ga", 0.0, 0.5, 0.3754], ["Ga", 0.1667, 0.8333, 0.3754], ["Ga", 0.0, 0.0, 0.3754], ["Ga", 0.1667, 0.3333, 0.3754], ["Ga", 0.3333, 0.6667, 0.3754], ["Ga", 0.3333, 0.1667, 0.3754], ["Ga", 0.5, 0.5, 0.3754], ["Ga", 0.6667, 0.8333, 0.3754], ["Ga", 0.5, 0.0, 0.3754], ["Ga", 0.6667, 0.3333, 0.3754], ["Ga", 0.8333, 0.6667, 0.3754], ["Ga", 0.8333, 0.1667, 0.3754], ["N", 0.1667, 0.6667, 0.3618], ["N", 0.3333, 1.0, 0.3618], ["N", 0.1667, 0.1667, 0.3618], ["N", 0.3333, 0.5, 0.3618], ["N", 0.5, 0.8333, 0.3618], ["N", 0.5, 0.3333, 0.3618], ["N", 0.6667, 0.6667, 0.3618], ["N", 0.8333, 1.0, 0.3618], ["N", 0.6667, 0.1667, 0.3618], ["N", 0.8333, 0.5, 0.3618], ["N", 0.0, 0.8333, 0.3618], ["N", 1.0, 0.3333, 0.3618], ["H", 0.3333, 1.0, 0.3402], ["H", 0.1667, 0.1667, 0.3402], ["H", 0.3333, 0.5, 0.3402], ["H", 0.5, 0.8333, 0.3402], ["H", 0.6667, 0.6667, 0.3402], ["H", 0.6667, 0.1667, 0.3402], ["H", 0.8333, 0.5, 0.3402], ["H", 0.0, 0.8333, 0.3402], ["H", 1.0, 0.3333, 0.3402], ["Ga", 0.9966, 0.4971, 0.002], ["Ga", 0.1665, 0.8375, 0.9981], ["Ga", 0.9998, 0.0043, 0.0012], ["Ga", 0.1768, 0.3495, 0.9991], ["Ga", 0.3379, 0.6737, 0.9997], ["Ga", 0.334, 0.1646, 0.0002], ["Ga", 0.5065, 0.4955, 0.9991], ["Ga", 0.666, 0.83, 0.9993], ["Ga", 0.5039, 0.0023, 0.0009], ["Ga", 0.6695, 0.3306, 0.0013], ["Ga", 0.8335, 0.6599, 0.9993], ["Ga", 0.8343, 0.1694, 0.0017], ["N", 0.167, 0.6692, 0.0124], ["N", 0.3338, 0.998, 0.0137], ["N", 0.1695, 0.1737, 0.0124], ["N", 0.3451, 0.5097, 0.0134], ["N", 0.5044, 0.8358, 0.0139], ["N", 0.501, 0.3289, 0.0138], ["N", 0.6695, 0.6658, 0.0128], ["N", 0.8314, 0.9994, 0.0144], ["N", 0.6684, 0.1661, 0.0152], ["N", 0.8317, 0.4977, 0.0154], ["N", 0.999, 0.8345, 0.0126], ["N", 0.0037, 0.3335, 0.014], ["Ga", 0.1672, 0.6678, 0.0546], ["Ga", 0.3332, 0.9994, 0.055], ["Ga", 0.1672, 0.1683, 0.0546], ["Ga", 0.3355, 0.5017, 0.0548], ["Ga", 0.501, 0.8337, 0.0551], ["Ga", 0.5002, 0.3328, 0.0552], ["Ga", 0.6671, 0.6666, 0.0545], ["Ga", 0.8324, 0.9994, 0.0554], ["Ga", 0.6667, 0.1666, 0.0559], ["Ga", 0.8327, 0.4998, 0.0559], ["Ga", 0.9997, 0.8329, 0.0546], ["Ga", 0.0007, 0.333, 0.0554], ["N", 0.0, 0.5, 0.0688], ["N", 0.1667, 0.8333, 0.0688], ["N", 0.0, 0.0, 0.0688], ["N", 0.1667, 0.3333, 0.0688], ["N", 0.3333, 0.6667, 0.0688], ["N", 0.3333, 0.1667, 0.0688], ["N", 0.5, 0.5, 0.0688], ["N", 0.6667, 0.8333, 0.0688], ["N", 0.5, 0.0, 0.0688], ["N", 0.6667, 0.3333, 0.0688], ["N", 0.8333, 0.6667, 0.0688], ["N", 0.8333, 0.1667, 0.0688], ["Ga", 0.0, 0.5, 0.1104], ["Ga", 0.1667, 0.8333, 0.1104], ["Ga", 0.0, 0.0, 0.1104], ["Ga", 0.1667, 0.3333, 0.1104], ["Ga", 0.3333, 0.6667, 0.1104], ["Ga", 0.3333, 0.1667, 0.1104], ["Ga", 0.5, 0.5, 0.1104], ["Ga", 0.6667, 0.8333, 0.1104], ["Ga", 0.5, 0.0, 0.1104], ["Ga", 0.6667, 0.3333, 0.1104], ["Ga", 0.8333, 0.6667, 0.1104], ["Ga", 0.8333, 0.1667, 0.1104], ["N", 0.1667, 0.6667, 0.124], ["N", 0.3333, 1.0, 0.124], ["N", 0.1667, 0.1667, 0.124], ["N", 0.3333, 0.5, 0.124], ["N", 0.5, 0.8333, 0.124], ["N", 0.5, 0.3333, 0.124], ["N", 0.6667, 0.6667, 0.124], ["N", 0.8333, 1.0, 0.124], ["N", 0.6667, 0.1667, 0.124], ["N", 0.8333, 0.5, 0.124], ["N", 0.0, 0.8333, 0.124], ["N", 1.0, 0.3333, 0.124], ["Ga", 0.1667, 0.6667, 0.1656], ["Ga", 0.3333, 1.0, 0.1656], ["Ga", 0.1667, 0.1667, 0.1656], ["Ga", 0.3333, 0.5, 0.1656], ["Ga", 0.5, 0.8333, 0.1656], ["Ga", 0.5, 0.3333, 0.1656], ["Ga", 0.6667, 0.6667, 0.1656], ["Ga", 0.8333, 1.0, 0.1656], ["Ga", 0.6667, 0.1667, 0.1656], ["Ga", 0.8333, 0.5, 0.1656], ["Ga", 0.0, 0.8333, 0.1656], ["Ga", 1.0, 0.3333, 0.1656], ["N", 0.0, 0.5, 0.1792], ["N", 0.1667, 0.8333, 0.1792], ["N", 0.0, 0.0, 0.1792], ["N", 0.1667, 0.3333, 0.1792], ["N", 0.3333, 0.6667, 0.1792], ["N", 0.3333, 0.1667, 0.1792], ["N", 0.5, 0.5, 0.1792], ["N", 0.6667, 0.8333, 0.1792], ["N", 0.5, 0.0, 0.1792], ["N", 0.6667, 0.3333, 0.1792], ["N", 0.8333, 0.6667, 0.1792], ["N", 0.8333, 0.1667, 0.1792], ["Ga", 0.0, 0.5, 0.2208], ["Ga", 0.1667, 0.8333, 0.2208], ["Ga", 0.0, 0.0, 0.2208], ["Ga", 0.1667, 0.3333, 0.2208], ["Ga", 0.3333, 0.6667, 0.2208], ["Ga", 0.3333, 0.1667, 0.2208], ["Ga", 0.5, 0.5, 0.2208], ["Ga", 0.6667, 0.8333, 0.2208], ["Ga", 0.5, 0.0, 0.2208], ["Ga", 0.6667, 0.3333, 0.2208], ["Ga", 0.8333, 0.6667, 0.2208], ["Ga", 0.8333, 0.1667, 0.2208], ["N", 0.1667, 0.6667, 0.2344], ["N", 0.3333, 1.0, 0.2344], ["N", 0.1667, 0.1667, 0.2344], ["N", 0.3333, 0.5, 0.2344], ["N", 0.5, 0.8333, 0.2344], ["N", 0.5, 0.3333, 0.2344], ["N", 0.6667, 0.6667, 0.2344], ["N", 0.8333, 1.0, 0.2344], ["N", 0.6667, 0.1667, 0.2344], ["N", 0.8333, 0.5, 0.2344], ["N", 0.0, 0.8333, 0.2344], ["N", 1.0, 0.3333, 0.2344], ["H", 0.3333, 1.0, 0.256], ["H", 0.1667, 0.1667, 0.256], ["H", 0.3333, 0.5, 0.256], ["H", 0.5, 0.8333, 0.256], ["H", 0.6667, 0.6667, 0.256], ["H", 0.6667, 0.1667, 0.256], ["H", 0.8333, 0.5, 0.256], ["H", 0.0, 0.8333, 0.256], ["H", 1.0, 0.3333, 0.256], ["O", 0.6748, 0.8444, 0.6336], ["La", 0.0874, 0.7052, 0.7318], ["O", 0.4773, 0.8198, 0.6938], ["Be", 0.3436, 0.0319, 0.6452], ["O", 0.421, 0.452, 0.8376], ["O", 0.7144, 0.7333, 0.9018], ["La", 0.1248, 0.4907, 0.669], ["Be", 0.8164, 0.9995, 0.9605], ["O", 0.8003, 0.0447, 0.8057], ["La", 0.1704, 0.158, 0.6624], ["La", 0.6285, 0.1294, 0.813], ["O", 0.8354, 0.6226, 0.961], ["Be", 0.0199, 0.9588, 0.8297], ["Be", 0.2582, 0.1771, 0.8963], ["O", 0.8104, 0.1366, 0.9621], ["La", 0.5273, 0.879, 0.7441], ["O", 0.2143, 0.6866, 0.8508], ["Be", 0.8268, 0.4704, 0.951], ["La", 0.4264, 0.7456, 0.8207], ["La", 0.3711, 0.2118, 0.8384], ["O", 0.3191, 0.4437, 0.6779], ["O", 0.7787, 0.9875, 0.7464], ["O", 0.6614, 0.7977, 0.8339], ["Be", 0.4245, 0.8725, 0.9464], ["O", 0.4432, 0.6413, 0.8831], ["Be", 0.1427, 0.5285, 0.7815], ["O", 0.0316, 0.7185, 0.9015], ["O", 0.1595, 0.0347, 0.9174], ["O", 0.371, 0.9948, 0.8371], ["La", 0.5099, 0.277, 0.9299], ["O", 0.8858, 0.4946, 0.713], ["La", 0.2657, 0.8971, 0.8809], ["O", 0.3237, 0.1448, 0.9611], ["Be", 0.3177, 0.7428, 0.6989], ["O", 0.9214, 0.9923, 0.8484], ["O", 0.2009, 0.2674, 0.7725], ["O", 0.5379, 0.7065, 0.7758], ["O", 0.8171, 0.1204, 0.6369], ["O", 0.3958, 0.8553, 0.9141], ["O", 0.0131, 0.3036, 0.7019], ["O", 0.457, 0.3889, 0.7393], ["O", 0.9696, 0.9819, 0.6353], ["O", 0.249, 0.5224, 0.8028], ["O", 0.522, 0.0143, 0.9616], ["O", 0.6642, 0.1458, 0.916], ["La", 0.026, 0.2384, 0.8046], ["La", 0.7795, 0.8149, 0.7855], ["Be", 0.9918, 0.089, 0.8739], ["O", 0.3115, 0.0304, 0.6782], ["La", 0.128, 0.6135, 0.9335], ["O", 0.9666, 0.0146, 0.962], ["La", 0.2336, 0.4635, 0.864], ["O", 0.17, 0.8976, 0.6354], ["Be", 0.1783, 0.8727, 0.6727], ["O", 0.6419, 0.3484, 0.6355], ["O", 0.1805, 0.3403, 0.6333], ["O", 0.3835, 0.1546, 0.8866], ["O", 0.087, 0.4197, 0.9043], ["O", 0.4727, 0.9229, 0.7904], ["O", 0.5221, 0.4721, 0.9606], ["O", 0.8306, 0.4661, 0.9168], ["Be", 0.6758, 0.4021, 0.7988], ["La", 0.843, 0.2867, 0.8861], ["O", 0.372, 0.1698, 0.7867], ["O", 0.6885, 0.0386, 0.8555], ["La", 0.2374, 0.9123, 0.7923], ["O", 0.4627, 0.0023, 0.6349], ["O", 0.3364, 0.34, 0.9125], ["O", 0.8699, 0.7074, 0.6341], ["O", 0.1742, 0.1572, 0.7096], ["Be", 0.7705, 0.9718, 0.8365], ["La", 0.6251, 0.0458, 0.6706], ["La", 0.5677, 0.6859, 0.6697], ["O", 0.6112, 0.1396, 0.7153], ["La", 0.8176, 0.5293, 0.6648], ["O", 0.2042, 0.4117, 0.9617], ["O", 0.0001, 0.8137, 0.8225], ["O", 0.1534, 0.1925, 0.8741], ["La", 0.4268, 0.4566, 0.7856], ["O", 0.6153, 0.3245, 0.8276], ["O", 0.3164, 0.8972, 0.7408], ["Be", 0.3321, 0.4622, 0.6438], ["O", 0.9673, 0.4804, 0.9639], ["O", 0.3631, 0.1842, 0.6327], ["La", 0.2256, 0.3814, 0.7267], ["O", 0.6917, 0.313, 0.9623], ["O", 0.8994, 0.0927, 0.899], ["La", 0.9083, 0.8103, 0.9306], ["O", 0.6918, 0.8494, 0.9592], ["Be", 0.8935, 0.5809, 0.894], ["La", 0.4394, 0.5733, 0.9324], ["La", 0.3623, 0.1224, 0.728], ["O", 0.159, 0.859, 0.9586], ["O", 0.1926, 0.744, 0.6837], ["O", 0.1344, 0.0854, 0.8131], ["La", 0.6995, 0.5115, 0.7377], ["O", 0.3452, 0.6156, 0.6367], ["O", 0.1188, 0.6566, 0.7822], ["O", 0.8633, 0.7463, 0.7457], ["Be", 0.9914, 0.8516, 0.6467], ["O", 0.3557, 0.7199, 0.9606], ["O", 0.9753, 0.4902, 0.636], ["La", 0.0942, 0.2286, 0.9312], ["O", 0.0386, 0.3909, 0.7663], ["O", 0.6788, 0.5836, 0.6922], ["O", 0.0272, 0.8575, 0.6802], ["La", 0.6453, 0.6074, 0.8586], ["O", 0.6783, 0.5432, 0.7923], ["O", 0.9858, 0.366, 0.8423], ["O", 0.2512, 0.617, 0.7202], ["O", 0.4759, 0.4641, 0.6333], ["O", 0.8288, 0.5436, 0.8647], ["O", 0.7259, 0.3305, 0.7768], ["Be", 0.208, 0.1328, 0.7801], ["La", 0.9944, 0.5917, 0.8296], ["Be", 0.2137, 0.009, 0.9462], ["O", 0.7878, 0.9487, 0.6803], ["Be", 0.819, 0.9755, 0.6466], ["O", 0.1413, 0.9994, 0.7586], ["La", 0.638, 0.9117, 0.8966], ["Be", 0.4962, 0.3333, 0.6359], ["La", 0.8414, 0.2706, 0.7353], ["La", 0.9357, 0.9541, 0.7173], ["Be", 0.6767, 0.1463, 0.9495]]}, "definitions": "The barrier for holes is the channel's valence edge less the insulator's, and that for electrons is the insulator's conduction edge less the channel's. By our own rule, the glass's valence edge passes over one filled level for every 20 anions, which in oxides usually puts it 0.2 to 0.7 eV under the highest, and with nitrogen can put it further. Its conduction edge passes over up to as many empty levels that are spread over fewer than ten atoms.", "run_times": ["r²SCAN and HSE06 on the channel's crystal (4 atoms): 11 s on 16 vCPUs (Intel Xeon).", "melt, quench and vibrations of the glass with PET-MAD, 6 runs (108 atoms): 2,262 to 2,686 s each on 4 vCPUs (AMD EPYC).", "r²SCAN relaxation of the glass in the DFT code, 6 runs (108 atoms): 210 to 685 s each on 16 vCPUs (AMD EPYC, Intel Xeon).", "levels of the glass in the DFT code, once with HSE06 and twice with dielectric-dependent PBE0, 6 runs (108 atoms): 259 to 440 s each on 16 vCPUs (AMD EPYC, Intel Xeon).", "melt and quench of the insulator on the channel with PET-MAD, 10 runs (292 atoms): 584 to 3,236 s each on 16 vCPUs (AMD EPYC, Intel Xeon).", "r²SCAN relaxation of the stack in the DFT code, 10 runs (382 atoms): 507 to 2,260 s each on 16 vCPUs (Intel Xeon)."]}